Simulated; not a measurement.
{"formula": "Al2Te3", "space_group": "P2_1/c", "property": "electric field gradients and quadrupole couplings", "method": {"name": "r²SCAN+rVV10", "program": "dft", "known_error": "In our tests on 74 crystals, 83 quadrupole couplings of various elements lay typically 10% from the measured ones, and within 25% four times in five, though small ones can be far off."}, "notes": ["The gradients are for atoms at rest. Vzz is the tensor's principal value of largest size. A coupling is the size of eQVzz/h, for the isotope's tabulated quadrupole moment Q (Stone, IAEA, INDC(NDS)-0833, 2021). A site's number counts its element's sites in the structure's order.", "Spin–orbit coupling is left out, which can move the gradients at and beside Te. In our tests it moved some heavy elements' by next to nothing, and Bi's in Bi₂Se₃ by over half.", "The remaining notes are on the crystal's structure and ground state.", "The gap in r²SCAN+rVV10 is typically 20 to 30% too narrow, by our tests.", "With spin–orbit coupling a gap in r²SCAN+rVV10 is usually too narrow, so it needn't be nearer the real one than the gap without."], "caution": "Some of these results are doubtful; see the notes after them.", "values": {"sites": {"Al1": {"Vzz_1e21_V_per_m2": -1.29, "asymmetry": 0.36, "Vzz_axis": "towards a neighbouring Te", "isotope": "27Al", "quadrupole_coupling_size_MHz": 4.56, "highest_NQR_line_MHz": 1.33}, "Al2": {"Vzz_1e21_V_per_m2": -1.69, "asymmetry": 0.03, "Vzz_axis": "along c (towards a neighbouring Te)", "isotope": "27Al", "quadrupole_coupling_size_MHz": 5.99, "highest_NQR_line_MHz": 1.8}, "Al3": {"Vzz_1e21_V_per_m2": -1.78, "asymmetry": 0.12, "Vzz_axis": "towards a neighbouring Te", "isotope": "27Al", "quadrupole_coupling_size_MHz": 6.3, "highest_NQR_line_MHz": 1.89}, "Al4": {"Vzz_1e21_V_per_m2": -1.33, "asymmetry": 0.49, "Vzz_axis": "towards a neighbouring Te", "isotope": "27Al", "quadrupole_coupling_size_MHz": 4.71, "highest_NQR_line_MHz": 1.36}, "Te1": {"Vzz_1e21_V_per_m2": -9.5, "asymmetry": 0.84}, "Te2": {"Vzz_1e21_V_per_m2": -32.5, "asymmetry": 0.2}, "Te3": {"Vzz_1e21_V_per_m2": -16.7, "asymmetry": 0.09}, "Te4": {"Vzz_1e21_V_per_m2": -17.1, "asymmetry": 0.06}, "Te5": {"Vzz_1e21_V_per_m2": -33.4, "asymmetry": 0.28}, "Te6": {"Vzz_1e21_V_per_m2": -8.94, "asymmetry": 0.97}}}, "structure": {"cell": {"a": 7.205, "b": 12.895, "c": 14.312, "beta": 89.93}, "sites": [["Al", "4e", 0.0695, 0.0698, 0.316], ["Al", "4e", 0.0811, 0.7487, 0.8108], ["Al", "4e", 0.4206, 0.0907, 0.6959], ["Al", "4e", 0.4299, 0.0926, 0.1762], ["Te", "4e", 0.0737, 0.076, 0.129], ["Te", "4e", 0.0805, 0.7415, 0.1329], ["Te", "4e", 0.0942, 0.0926, 0.6061], ["Te", "4e", 0.4101, 0.7419, 0.8973], ["Te", "4e", 0.4162, 0.0784, 0.874], ["Te", "4e", 0.4257, 0.0854, 0.363]], "relaxed_in": "r²SCAN+rVV10", "starting_structure": "a calculated one from the Materials Project"}, "ground_state": {"method": "r²SCAN+rVV10", "program": "dft", "energy_above_hull_meV_per_atom": 0, "magnetic_order": "none"}, "notes_on_the_results": {"notes": ["By Löwdin's projections, Al2's p orbital along the axis of Vzz holds 0.64 electrons, and the two across it 0.60 each on average; Al3's p orbital along the axis of Vzz holds 0.65 electrons, and the two across it 0.59 each on average; Al4's p orbital along the axis of Vzz holds 0.63 electrons, and the two across it 0.60 each on average. These counts move charge from anions to cations, so they compare only between sites with like neighbours, and to about 0.03 electron. In our tests an imbalance of under 0.2 electron followed the gradient poorly.", "Where the asymmetry is near 1, Vzz's sign and axis say little.", "The remaining notes are on the crystal's structure and ground state.", "The ground state's band edges weren't searched for again with spin–orbit coupling, so its gap with that may be too wide."]}, "run_times": {"this_property": ["r²SCAN+rVV10 single point with electric field gradients (40 atoms, 45 k-points): 42 s on 16 vCPUs (AMD EPYC).", "r²SCAN+rVV10 single point (40 atoms, 45 k-points): 78 s on 16 vCPUs (AMD EPYC).", "Together these used 32 vCPU-minutes."]}}